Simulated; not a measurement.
{"conductor": "Mo (bcc)", "boundary": "Σ11 (332)[1-10] symmetric tilt boundary", "disorientation_deg": 50.5, "guest": "Sn", "series": ["The resistance that guests add to the Σ11 (332)[1-10] symmetric tilt boundary of Mo (bcc)", "The resistance that Sn adds to conductors' grain boundaries"], "method": "Landauer transmission at zero bias between two semi-infinite perfect crystals, from plane-wave PAW DFT in our DFT code, in r²SCAN, PBEsol and LAK (the meta-GGA of Lebeda, Aschebrock and Kümmel), all on one structure. The junction's potential comes from a slab of 72 atoms, with about 15 Å or more of each crystal, k-points that span 38 Å or more, a Gaussian smearing of 0.1 eV and no search for lower electronic states. Each crystal's potential comes from a bulk run of its own. The plane waves fade out smoothly around 450 eV in r²SCAN, 300 eV in PBEsol and 570 eV in LAK. The conductance per area, G, is averaged over the electrons' energies at 300 K, with the atoms at rest, and is summed over 1,306 inequivalent k-points in r²SCAN, which the program refined. With G₁ and G₂ the perfect crystals' ballistic conductances, the specific resistance is 1/G − (1/G₁ + 1/G₂)/2, a formula that takes the arriving electrons' directions to be randomised. 1 fΩ m² is 10⁻¹⁵ Ω m². Those sizes and methods are of the cell with 4.3 guests per nm². The clean boundary has the same cutoffs, in its own repeat.", "structure_found_by": "The clean boundary is flat, ordered and at 0 K. 5,443 trials on interatomic potentials, ranked by the learned potential PET-MAD, proposed its forms. r²SCAN relaxed the best in a periodic bicrystal, whose boundaries are about 13 Å apart, and this is the lowest that ended soundly, or the simplest that ties with it. It was then set between two perfect crystals at r²SCAN's lattice, which were held at the offset of that bicrystal's grains, and r²SCAN relaxed the 19 Å between them again, in a slab with about 7 Å or more of each. At 1.07 guests per nm², a learned potential proposed the guest's sites, r²SCAN relaxed 6 of them, and the lowest sound one was taken. Each denser cell starts from that site in a smaller repeat, with no new search, so it needn't be the lowest form at its coverage, and whether it would form wasn't calculated. Every cell was relaxed as a bicrystal with guests at one of its two boundaries, whose grains could part and slide, and then between perfect crystals as the clean one was. The guests are an ordered array, and not a random one. The dilute guest had no moment over 0.1 μB, so no cell has spin.", "tests": "On 15 ordered grain boundaries in 11 conductors, 25 Å of each crystal in the slab changed the resistance by at most 0.5%. Relaxing a region about 10 Å thicker around each of those boundaries changed its resistance by at most 2%. As a second code, SIESTA with TBtrans repeated 200 of our smaller ordered boundaries in PBEsol, on the same structures and by the same formula. Of those, 95 had a guest, and 183 were drawn at random. It gave no result on 2 more. Our DFT code's whole resistance differed from SIESTA's by a median 1.3%, and by at most 20%. In seven null tests, in which the guest was the host's own atom in a shaken supercell, the resistance came within 1.5% of the clean boundary's, and our margin for a real change is twice that. Without the refined run, what the guests add in the main method moved by a median 0.2% of the clean boundary's resistance, and by at most 3%, in 51 cells of 19 cases. A null test at copper's coherent twin was then 3.6% off, so without that run the margin is 7% at a boundary that reflects under a tenth.", "lab_check": "We found no usable measurement of what a known amount of an impurity adds to a boundary's resistance. On elemental metals' clean boundaries this method missed its lab check, as in earlier studies, since real polycrystals resisted up to several times as much.", "the_dilute_site": {"about": "In r²SCAN, PBEsol and RPBE, on r²SCAN's structures, scaled to each method's lattice, at a fixed length and at 0 K. A negative energy favours the boundary over the guest's lowest site in the bulk. In 20 tests, twice the area moved such an energy by about 0.04 eV on average (3 to 6% of the mean size), and by 0.2 eV at most. The lab check above isn't of these energies.", "sort": "in place of Mo", "distance_from_the_boundary's_plane_A": 0.76, "segregation_energy_eV": {"r²SCAN": -0.74, "PBEsol": -0.76, "RPBE": -0.76}}, "by_coverage": [{"guests_per_nm2": 1.07, "guests'_spacing_along_their_rows_and_between_those_A": [10.3, 9.0], "doubts": ["Some of these results are doubtful; see the notes after them."], "results": {"r²SCAN": {"specific_resistance_fOhm_m2": 0.915, "conductance_per_fOhm_m2": 0.5728, "perfect_crystal's_ballistic_conductance_per_fOhm_m2": 1.2, "percent_of_channels_reflected": 52.4, "program's_estimate_of_the_k_sum's_error_in_the_conductance_percent": 0.8}, "PBEsol": {"specific_resistance_fOhm_m2": 0.882, "conductance_per_fOhm_m2": 0.594, "perfect_crystal's_ballistic_conductance_per_fOhm_m2": 1.25, "percent_of_channels_reflected": 52.4, "program's_estimate_of_the_k_sum's_error_in_the_conductance_percent": 0.8}, "LAK": {"specific_resistance_fOhm_m2": 0.963, "conductance_per_fOhm_m2": 0.5472, "perfect_crystal's_ballistic_conductance_per_fOhm_m2": 1.16, "percent_of_channels_reflected": 52.7, "program's_estimate_of_the_k_sum's_error_in_the_conductance_percent": 0.9}}, "clean_boundary's_specific_resistance_fOhm_m2": {"r²SCAN": 0.914, "PBEsol": 0.885, "LAK": 0.957}, "added_resistance_fOhm_m2": {"r²SCAN": 0.001, "PBEsol": -0.004, "LAK": 0.006}, "added_as_percent_of_the_clean": {"r²SCAN": 0, "PBEsol": 0, "LAK": 1}, "agreement": "The change is within our margin of 3% in every method.", "in_r²SCAN": {"guest's_neighbours_within_1.25_times_its_shortest_bonds_A": {"Mo": [2.77, 2.77, 2.88, 2.88, 2.89, 2.89, 3.02, 3.12, 3.14, 3.22, 3.24, 3.24]}, "widening_over_the_clean_boundary_A": 0.03, "grains'_slide_from_the_start_A": 0.06, "largest_change_in_a_distance_under_3.5_A_from_the_start_A": 0.05, "guest's_Bader_charge_e": -0.16}, "notes_on_the_results": {"doubts": ["In r²SCAN and PBEsol and LAK this cell or the clean one lacks the second, refined self-consistent run, so their difference is less sure.", "In the transmission's longer slab r²SCAN leaves a force of 0.12 eV/Å on a relaxed atom."]}}, {"guests_per_nm2": 4.3, "guests'_spacing_along_their_rows_and_between_those_A": [4.5, 5.2], "doubts": ["Some of these results are doubtful; see the notes after them."], "results": {"r²SCAN": {"specific_resistance_fOhm_m2": 0.978, "conductance_per_fOhm_m2": 0.5528, "perfect_crystal's_ballistic_conductance_per_fOhm_m2": 1.2, "percent_of_channels_reflected": 54.1, "program's_estimate_of_the_k_sum's_error_in_the_conductance_percent": 0.8}, "PBEsol": {"specific_resistance_fOhm_m2": 0.933, "conductance_per_fOhm_m2": 0.5763, "perfect_crystal's_ballistic_conductance_per_fOhm_m2": 1.25, "percent_of_channels_reflected": 53.8, "program's_estimate_of_the_k_sum's_error_in_the_conductance_percent": 0.7}, "LAK": {"specific_resistance_fOhm_m2": 1.04, "conductance_per_fOhm_m2": 0.5242, "perfect_crystal's_ballistic_conductance_per_fOhm_m2": 1.16, "percent_of_channels_reflected": 54.7, "program's_estimate_of_the_k_sum's_error_in_the_conductance_percent": 0.8}}, "clean_boundary's_specific_resistance_fOhm_m2": {"r²SCAN": 0.914, "PBEsol": 0.885, "LAK": 0.957}, "added_resistance_fOhm_m2": {"r²SCAN": 0.064, "PBEsol": 0.048, "LAK": 0.086}, "added_as_percent_of_the_clean": {"r²SCAN": 7, "PBEsol": 5, "LAK": 9}, "agreement": "All 3 methods with a value have it raise the resistance, by 5% to 9%.", "in_r²SCAN": {"guest's_neighbours_within_1.25_times_its_shortest_bonds_A": {"Mo": [2.74, 2.74, 2.88, 2.88, 2.9, 2.9, 3.03, 3.17, 3.18, 3.23, 3.25, 3.29]}, "widening_over_the_clean_boundary_A": 0.12, "grains'_slide_from_the_start_A": 0.08, "largest_change_in_a_distance_under_3.5_A_from_the_start_A": 0.14, "guest's_Bader_charge_e": -0.14}, "notes_on_the_results": {"doubts": ["In r²SCAN and PBEsol and LAK this cell or the clean one lacks the second, refined self-consistent run, so their difference is less sure.", "In the transmission's longer slab r²SCAN leaves a force of 0.13 eV/Å on a relaxed atom."]}}], "the_boundary": {"about": "In r²SCAN, for the clean boundary in the periodic bicrystal. A bond joins atoms within 3.8 Å. An atom is disturbed if its neighbours lie, as a root mean square, over a tenth of the shortest bond from their places in either grain.", "lattice_constants_A": [3.151, 3.151, 3.151], "energy_J_m2": 1.934, "excess_volume_A3_per_A2": 0.22, "repeat's_area_A2": 23.3, "the_boundary's_plane_is": "a glide plane", "disturbed_atoms_per_nm2": 25.8, "net_bonds_missing_per_nm2": 0.0, "shortest_distances_A": {"bicrystal": {"Mo–Mo": 2.53}, "bulk": {"Mo–Mo": 2.73}}}, "structure_at_4.3_guests_per_nm2": {"guest's_place_among_the_atoms_between_counted_from_0": 12, "repeat_in_the_plane_A": [[4.4559, 0.0, 0.0], [0.0, 5.225, 0.0]], "lower_crystal": {"fills_the_heights_below_A": 3.466, "vectors_A": [[-4.4559, 0.0, 0.0], [0.0, -5.225, 0.0], [2.2279, -1.425, 0.6717]], "atoms_A": [["Mo", 2.235, 3.9, 6.489]]}, "atoms_between_A": [["Mo", 2.234, 4.37, 3.803], ["Mo", 0.006, 2.959, 4.487], ["Mo", 2.234, 1.524, 5.148], ["Mo", 0.006, 0.112, 5.814], ["Mo", 2.234, 3.904, 6.499], ["Mo", 0.006, 2.485, 7.15], ["Mo", 2.234, 1.057, 7.847], ["Mo", 0.006, 4.861, 8.479], ["Mo", 2.234, 3.441, 9.159], ["Mo", 0.006, 2.019, 9.815], ["Mo", 2.234, 0.558, 10.557], ["Mo", 0.006, 4.384, 11.068], ["Sn", 2.233, 3.037, 12.299], ["Mo", 0.005, 1.437, 12.383], ["Mo", 0.004, 4.216, 13.728], ["Mo", 2.231, 0.396, 14.16], ["Mo", 0.003, 1.843, 14.959], ["Mo", 2.231, 3.283, 15.584], ["Mo", 0.003, 4.7, 16.269], ["Mo", 2.231, 0.895, 16.903], ["Mo", 0.003, 2.322, 17.599], ["Mo", 2.231, 3.74, 18.247], ["Mo", 0.003, 5.179, 18.942], ["Mo", 2.23, 1.37, 19.603], ["Mo", 0.002, 2.802, 20.277], ["Mo", 2.23, 4.22, 20.953], ["Mo", 0.002, 0.42, 21.61], ["Mo", 2.23, 1.839, 22.288]], "upper_crystal": {"fills_the_heights_above_A": 22.628, "vectors_A": [[4.4559, 0.0, 0.0], [0.0, 5.225, 0.0], [-2.2279, 1.425, 0.6717]], "atoms_A": [["Mo", 2.23, 1.37, 19.605]]}}, "run_times": ["r²SCAN relaxation between two leads, in our DFT code, 2 runs (48 atoms): 47 to 133 s each on 16 vCPUs (AMD EPYC).", "r²SCAN relaxation of a bicrystal and its third vector, in our DFT code, 2 runs (152 atoms): 144 to 240 s each on 32 vCPUs (AMD EPYC, AMD EPYC 9755).", "r²SCAN relaxation between two leads, in our DFT code (192 atoms): 388 s on 32 vCPUs (AMD EPYC).", "transmission in our DFT code, with no result as it passed its time limit: 36,004 s on 32 vCPUs (Intel Xeon).", "r²SCAN transmission in our DFT code (288 atoms): 629 s on one H100.", "PBEsol transmission in our DFT code (288 atoms): 8,553 s on 32 vCPUs (AMD EPYC).", "LAK transmission in our DFT code, in which at least one calculation stopped for want of memory (288 atoms): 1,585 s on 32 vCPUs (Intel Xeon).", "LAK transmission in our DFT code (288 atoms): 664 s on one H100.", "r²SCAN transmission in our DFT code, 2 runs (72 atoms): 1,141 to 3,565 s each on 16 vCPUs (AMD EPYC, Intel Xeon 6975P-C).", "PBEsol transmission in our DFT code, 2 runs (72 atoms): 1,554 to 2,523 s each on 16 vCPUs (Intel Xeon).", "LAK transmission in our DFT code, 2 runs (72 atoms): 717 to 3,145 s each on 16 vCPUs (AMD EPYC, Intel Xeon).", "r²SCAN relaxation of a bicrystal and its third vector, in our DFT code, 2 runs (38 atoms): 36 to 61 s each on 16 vCPUs (AMD EPYC)."]}